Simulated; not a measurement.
{"formula": "CsPbLaO3", "space_group": "P2_1/m", "property": "effective masses", "method": {"name": "r²SCAN+rVV10 without spin–orbit coupling or phonons, as the bare bands' conductivity masses, averaged over each edge's carriers at 300 K", "program": "The DFT code and BoltzTraP2 26.3.1", "known_error": "We have no test on bands as narrow as its holes', whose masses depend strongly on the functional, and whose real carriers often hop as small polarons, while in our tests the electrons' masses of 12 semiconductors were 8% off HSE06's."}, "notes": ["A carrier's mass is the harmonic mean over directions.", "The distance to the next band is the least at one k-point, among the states within 0.1 eV of the edge.", "Spin–orbit coupling on its heavy atoms can change the masses markedly.", "Coordinates of k are in the reciprocal axes of the conventional cell.", "The remaining notes are on the crystal's structure and ground state.", "The gap in r²SCAN+rVV10 is typically 20 to 30% too narrow, by our tests.", "With spin–orbit coupling a gap in r²SCAN+rVV10 is usually too narrow, so it needn't be nearer the real one than the gap without."], "caution": "The crystal's structure or ground state is in some doubt; see the notes after the results.", "structure": {"cell": {"a": 7.471, "b": 3.722, "c": 9.018, "beta": 89.59}, "sites": [["Cs", "2e", 0.0848, 0.25, 0.1872], ["Pb", "2e", 0.7264, 0.25, 0.4786], ["La", "2e", 0.4242, 0.25, 0.8343], ["O", "2e", 0.1785, 0.25, 0.6631], ["O", "2e", 0.4885, 0.25, 0.3331], ["O", "2e", 0.6704, 0.25, 1.0123]], "relaxed_in": "r²SCAN+rVV10", "starting_structure": "a calculated one from the Alexandria database"}, "values": {"electron_mass_mₑ": 0.67, "electron_masses_by_direction_mₑ": {"along b": 0.4, "at 13° from the normal to the ab plane": 0.71, "at 13° from a": 1.8}, "electron_density_of_states_mass_mₑ": 0.81, "effective_density_of_conduction_states_at_300_K_per_cm3": 1.8e+19, "conduction_bottom_at": "zone-boundary point k = (0, 0, 0.5)", "distance_to_the_next_conduction_band_eV": 0.14, "hole_mass_mₑ": 5.8, "hole_masses_by_direction_mₑ": {"at 13° from [101]": 4.4, "along b": 6.4, "at 2° from [10−1]": 7.6}, "hole_density_of_states_mass_mₑ": 12, "effective_density_of_valence_states_at_300_K_per_cm3": 9.8e+20, "valence_top_at": "near k = (0.5, 0, 0.22)", "distance_to_the_next_valence_band_eV": 0.0}, "ground_state": {"method": "r²SCAN+rVV10", "program": "dft", "energy_above_hull_meV_per_atom": 63, "magnetic_order": "none"}, "notes_on_the_results": {"notes": ["The remaining notes are on the crystal's structure and ground state.", "The crystal's relaxation moved far from the starting structure.", "The crystal's strongest bonds, judged by their lengths, formed layers before its relaxation, and now form a three-dimensional network."]}, "run_times": {"this_property": ["r²SCAN+rVV10 single point with band energies, 6 runs (12 atoms, 36 k-points): from 7 s (bands at 165 k-points) to 26 s (bands at 320 k-points) on 16 vCPUs (Intel Xeon), summing to 95 s.", "r²SCAN+rVV10 single point with band energies (12 atoms, 36 k-points, bands at 1 k-point): 12 s on 4 vCPUs (Intel Xeon).", "BoltzTraP2, band interpolation and Boltzmann transport (12 atoms, 4 bands, 728 irreducible k-points): 32 s on 4 vCPUs (AMD EPYC).", "Together these used 28 vCPU-minutes."]}}